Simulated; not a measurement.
{"formula": "Dy2Al3Si2", "space_group": "C2/m", "property": "electric field gradients and quadrupole couplings", "method": {"name": "r²SCAN", "program": "our DFT code", "known_error": "In our tests on 74 crystals, 83 quadrupole couplings of various elements lay typically 10% from the measured ones, and within 25% four times in five, though small ones can be far off."}, "notes": ["The gradients are for atoms at rest. Vzz is the tensor's principal value of largest size. A coupling is the size of eQVzz/h, for the isotope's tabulated quadrupole moment Q (Stone, IAEA, INDC(NDS)-0833, 2021). A site's number counts its element's sites in the structure's order.", "In our tests on five metals of lanthanides with 4f in the core, each relaxed in both codes, our DFT code's and VASP's gradients at atoms other than the lanthanide and Pt differed by up to a quarter, and small ones and their asymmetries by more.", "Any hyperfine field from the 4f moments of Dy is left out.", "The remaining notes are on the crystal's structure and ground state.", "Dy is calculated as trivalent, with its 4f electrons held in the core, so their moment and levels are left out. Its PAW file is pslibrary's, regenerated with an added f projector that was set by agreement with VASP."], "caution": "Some of these results are doubtful; see the notes after them.", "values": {"sites": {"Dy": {"Vzz_1e21_V_per_m2": null}, "Al1": {"Vzz_1e21_V_per_m2": 2.01, "asymmetry": 0.84, "Vzz_axis": "at 47° to its shortest bond (to Si)", "isotope": "27Al", "quadrupole_coupling_size_MHz": 7.13, "highest_NQR_line_MHz": 1.93}, "Al2": {"Vzz_1e21_V_per_m2": -0.78, "asymmetry": 0.28, "Vzz_axis": "at 89° to its shortest bond (to Si)", "isotope": "27Al", "quadrupole_coupling_size_MHz": 2.76, "highest_NQR_line_MHz": 0.816}, "Si": {"Vzz_1e21_V_per_m2": 2.01, "asymmetry": 0.61}}}, "structure": {"cell": {"a": 10.131, "b": 4.033, "c": 6.587, "beta": 100.97}, "sites": [["Dy", "4i", 0.3801, 0, 0.6777], ["Al", "2a", 0, 0, 0], ["Al", "4i", 0.3064, 0, 0.132], ["Si", "4i", 0.0924, 0, 0.6408]], "relaxed_in": "r²SCAN", "starting_structure": "a measured one from the Crystallography Open Database"}, "ground_state": {"method": "r²SCAN", "program": "our DFT code", "energy_above_hull_meV_per_atom": 0, "magnetic_order_without_4f_moments": "none"}, "notes_on_the_results": {"notes": ["In 10²¹ V/m², Vzz comes out as −5.14 (asymmetry 0.74) at Dy. That isn't given as a value, since the 4f electrons are frozen as a round shell, which leaves out their own gradient.", "By Löwdin's projections, Al1's p orbital along the axis of Vzz holds 0.57 electrons, and the two across it 0.71 each on average; Al2's p orbital along the axis of Vzz holds 0.81 electrons, and the two across it 0.68 each on average. These counts move charge from anions to cations, so they compare only between sites with like neighbours, and to about 0.03 electron. In our tests an imbalance of under 0.2 electron followed the gradient poorly.", "At Si, a coarser mesh of k-points may change the gradient by up to a quarter, or by 0.04 × 10²¹ V/m² where it is small.", "Where the asymmetry is near 1, Vzz's sign and axis say little."]}, "run_times": {"this_property": ["Our DFT code, r²SCAN single point with electric field gradients, 2 runs (7 atoms): 8 s (1,600 k-points) and 18 s (3,200 k-points) on 16 vCPUs (AMD EPYC).", "Our DFT code, r²SCAN single point (7 atoms, 750 k-points): 7 s on 16 vCPUs (AMD EPYC).", "Together these used 8.8 vCPU-minutes."]}}